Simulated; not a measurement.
{"formula": "IrBr2Cl6", "space_group": "C2/c", "property": "effective masses", "method": {"name": "r²SCAN+rVV10 without spin–orbit coupling or phonons, as the bare bands' conductivity masses, averaged over each edge's carriers at 300 K", "program": "The DFT code and BoltzTraP2 26.3.1"}, "notes": ["A carrier's mass is the harmonic mean over directions.", "The distance to the next band is the least at one k-point, among the states within 0.1 eV of the edge.", "The masses are averaged over magnetic domains.", "Spin–orbit coupling on its heavy atoms can change the masses markedly.", "The moments are held in their order, which a real crystal may have lost at 300 K. Another order, even of nearly the same energy, can halve or double a heavy mass.", "Values are capped at 50 mₑ. A heavier mass is only rough, and the interpolation's noise can make it far too light.", "The remaining notes are on the crystal's structure and ground state.", "Without a U, the gap in r²SCAN+rVV10 of a compound with moments on an open d shell can be several times too narrow.", "The magnetic orders were compared without spin–orbit coupling, which is strong on Ir, and can change which is lowest.", "r²SCAN+rVV10 can choose the wrong magnetic order, or give one to a crystal that really has none."], "caution": "Some of these results are doubtful; see the notes after them.", "values": {"electron_mass_mₑ": 38, "electron_masses_by_direction_mₑ": {"along b": 23, "at 2° from the normal to the ab plane": 44, "at 2° from a": "over 50"}, "electron_density_of_states_mass_mₑ": 12, "effective_density_of_conduction_states_at_300_K_per_cm3": 1e+21, "distance_to_the_next_conduction_band_of_its_spin_eV": 0.05, "hole_mass_mₑ": 2.1, "hole_masses_by_direction_mₑ": {"along c": 0.72, "along b": 40, "normal to the bc plane": 43}, "hole_density_of_states_mass_mₑ": 5.1, "effective_density_of_valence_states_at_300_K_per_cm3": 2.9e+20, "distance_to_the_next_valence_band_of_its_spin_eV": 0.07}, "structure": {"cell": {"a": 12.55, "b": 11.724, "c": 6.524, "beta": 98.55}, "sites": [["Ir", "4e", 0, 0.0725, 0.25], ["Br", "8f", 0.1398, 0.4998, 0.6703], ["Cl", "8f", 0.0964, 0.0723, 0.9601], ["Cl", "8f", 0.1134, 0.2025, 0.4191], ["Cl", "8f", 0.1367, 0.3525, 0.9168]], "relaxed_in": "r²SCAN+rVV10", "starting_structure": "a calculated one from the Alexandria database"}, "ground_state": {"method": "r²SCAN+rVV10", "program": "dft", "energy_above_hull_meV_per_atom": 54, "magnetic_order": "antiferromagnetic", "kind_of_order_is_decided_in_this_method": false}, "notes_on_the_results": {"notes": ["Electrons: 23.0 mₑ along b, 43.9 at 2° from the normal to the ab plane and 81 at 2° from a, with a harmonic mean of 38.2. Their density-of-states mass, with all bands and valleys, is 12.0 mₑ. At the edge's own wavevector, the next band of its spin lies 0.11 eV higher. Among the states within 0.1 eV of the edge, that vertical distance falls to about 0.05 eV.", "The gap of these bands, 0.18 eV, is well under HSE06's, 0.96, so their edges may be other states than the real ones, or have other shapes.", "The magnetic cell is twice as large as the crystal's primitive cell. That folds the bands, so the next band can be the same one, brought from another wavevector.", "The remaining notes are on the crystal's structure and ground state.", "Started from a learned potential's guess instead, DFT relaxes the crystal into another form, with space group C2/c and 27.09 Å³ per atom, which is 11 meV per atom lower, and which the energy above the hull doesn't count.", "The magnetic order is undecided, since the lowest states are too close to rank with confidence.", "The ground state's band edges weren't searched for again with spin–orbit coupling, so its gap with that may be too wide."], "on_the_method": {"known_error": "We have no test on magnets or on bands as narrow as its electrons', whose masses depend strongly on the functional, and whose real carriers often hop as small polarons."}}, "run_times": {"this_property": ["r²SCAN+rVV10 single point with band energies, 8 runs (36 atoms, 54 k-points, spin-polarised): from 71 s (bands at 1 k-point) to 5.3 min (bands at 160 k-points) on 16 vCPUs (Intel Xeon), summing to 29 min.", "BoltzTraP2, band interpolation and Boltzmann transport (36 atoms, 20 bands, 505 irreducible k-points): 8 s on 4 vCPUs (AMD EPYC).", "Together these used 7.6 vCPU-hours."]}}